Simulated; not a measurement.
{"formula": "CuGaAl4Se8", "space_group": "P-42m", "property": "electric field gradients and quadrupole couplings", "method": {"name": "r²SCAN", "program": "dft", "known_error": "In our tests on 74 crystals, 83 quadrupole couplings of various elements lay typically 10% from the measured ones, and within 25% four times in five, though small ones can be far off."}, "notes": ["The gradients are for atoms at rest. Vzz is the tensor's principal value of largest size. A coupling is the size of eQVzz/h, for the isotope's tabulated quadrupole moment Q (Stone, IAEA, INDC(NDS)-0833, 2021). A site's number counts its element's sites in the structure's order.", "The remaining notes are on the crystal's structure and ground state.", "r²SCAN puts Cu's and Ag's filled d levels too high, so such a compound's gap is typically 0.6 to 1.1 eV too narrow, and can close."], "values": {"sites": {"Cu": {"Vzz_1e21_V_per_m2": -1.78, "asymmetry": 0.0, "Vzz_axis": "along c", "isotope": "63Cu", "quadrupole_coupling_size_MHz": 9.49, "highest_NQR_line_MHz": 4.75}, "Ga": {"Vzz_1e21_V_per_m2": -0.6, "asymmetry": 0.0, "isotope": "69Ga", "quadrupole_coupling_size_MHz": 2.48, "highest_NQR_line_MHz": 1.24}, "Al": {"Vzz_1e21_V_per_m2": -1.82, "asymmetry": 0.46, "isotope": "27Al", "quadrupole_coupling_size_MHz": 6.44, "highest_NQR_line_MHz": 1.86}, "Se1": {"Vzz_1e21_V_per_m2": -18.8, "asymmetry": 0.64}, "Se2": {"Vzz_1e21_V_per_m2": -19.3, "asymmetry": 0.52}}}, "structure": {"cell": {"a": 5.458, "c": 11.204}, "sites": [["Cu", "1a", 0, 0, 0], ["Ga", "1b", 0.5, 0.5, 0.5], ["Al", "4m", 0, 0.5, 0.246], ["Se", "4n", 0.2366, 0.2366, 0.382], ["Se", "4n", 0.2573, 0.2573, 0.876]], "relaxed_in": "r²SCAN", "starting_structure": "a calculated one, made by putting other elements into a structure from the Materials Project or the Crystallography Open Database and relaxing it with the learned potential PET-OMat"}, "ground_state": {"method": "r²SCAN", "program": "dft", "energy_above_hull_meV_per_atom": 9, "magnetic_order": "none"}, "notes_on_the_results": {"notes": ["By Löwdin's projections, Cu's d orbitals hold 9.84 electrons, and dxy + dx²−y² − (dxz + dyz)/2 − dz² is −0.01, with z along the axis of Vzz. These counts move charge from anions to cations, so they compare only between sites with like neighbours, and to about 0.03 electron. A positive imbalance makes Vzz more positive, but uneven p orbitals, which aren't counted, often outweigh it."]}, "run_times": {"this_property": ["r²SCAN single point with electric field gradients (14 atoms, 128 k-points): 27 s on 4 vCPUs (AMD EPYC).", "r²SCAN single point (14 atoms, 128 k-points): 36 s on 4 vCPUs (AMD EPYC).", "Together these used 4.2 vCPU-minutes."]}}